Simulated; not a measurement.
{"formula": "Ag6SbAsS6", "space_group": "R3", "property": "Bader charges", "method": {"name": "r²SCAN, with Bader's analysis of the density", "program": "our DFT code", "known_error": "In our tests on over 100 crystals, our DFT code's and VASP's mean charges of an element differed by 0.01 e in the median, and by about 0.3 e at most, in perchlorates, where our DFT code's match a calculation with all the electrons."}, "notes": ["Sites are numbered by element in the order of the structure's list, and are given only where an element's atoms differ by 0.05 e or more.", "A Bader charge is not an oxidation state: in a salt it's usually smaller, and in an alloy it also counts how the atoms share the space.", "Our own script averages the atoms' charges, and gives any maximum of the density on a bond between two like atoms of a non-metal or metalloid to those atoms.", "The values leave out spin–orbit coupling.", "The remaining notes are on the crystal's structure and ground state.", "r²SCAN puts Cu's and Ag's filled d levels too high, so such a compound's gap is typically 0.6 to 1.1 eV too narrow, and can close."], "values": {"mean_charges_e": {"Ag": 0.41, "Sb": 1.15, "As": 0.81, "S": -0.73}, "charges_of_unlike_sites_e": {"S1": -0.68, "S2": -0.78}, "mean_basin_volumes_Å3": {"Ag": 21.0, "Sb": 25.1, "As": 20.5, "S": 23.5}}, "structure": {"cell": {"a": 10.862, "c": 9.166}, "sites": [["Ag", "9b", 0.027, 0.6111, 0], ["Ag", "9b", 0.0453, 0.4046, 0.4709], ["Sb", "3a", 0, 0, 0.1154], ["As", "3a", 0, 0, 0.6011], ["S", "9b", 0.2137, 0.1028, 0.4823], ["S", "9b", 0.2098, 0.7704, 0.648]], "relaxed_in": "r²SCAN", "starting_structure": "a calculated one from the Materials Project"}, "ground_state": {"method": "r²SCAN", "program": "our DFT code", "energy_above_hull_meV_per_atom": 7, "magnetic_order": "none"}, "run_times": {"this_property": ["Our DFT code, r²SCAN single point with Bader charges (14 atoms, 144 k-points): 37 s on 4 vCPUs (AMD EPYC)."]}}